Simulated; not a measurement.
{"formula": "NiPd2Zn", "space_group": "I4/mmm", "property": "orbital make-up of the electronic states", "method": {"name": "r²SCAN, with Löwdin's projections of the states", "program": "our DFT code", "known_error": "In our tests on 61 crystals, our DFT code and VASP agreed within 0.05 eV on a centre and 1 point on a share nine times in ten, but another choice of orbitals often changes a share by 10 to 60% of itself, and typically moves a centre by 0.1 eV, or by 0.3 for an early metal's d and 0.7 for a metal's p."}, "notes": ["Our DFT code projects the states on free atoms' orbitals, made orthogonal by Löwdin's method, and our own script averages over energy, so counts and shares are approximate.", "A shell's centre is the mean energy of the middle 80% of its filled states, over all its element's atoms, and its marks are the means around their 10% and 90% points. Its count includes its share of the bonds, so a formally empty shell has one too.", "In our tests against measurement (in arXiv:1505.05245 and arXiv:2007.11150), r²SCAN put the d states of Zn and Cd 1.6 to 3.2 eV too high.", "Energies are from the Fermi level, and states are counted down to −12 eV, or −17 for Zn 3d. A shell may have gaps between its marks, so its centre is a mean and needn't be a level. Weight in a distant band can pull a mark far out, and the centre too.", "Densities of states are of both spins, and are converged to about 5%, except beside narrow peaks and in dips. Those at the Fermi level are averaged over about 0.1 eV, so beside a steep edge they take in its tail.", "The rest of the states lies in shells that aren't named, such as most elements' outer s, or in no orbital, as between the atoms. Most metals' empty p shells aren't projected on, so their neighbours' counts and shares take in part of that weight.", "The remaining notes are on the crystal's structure and ground state.", "A non-collinear magnetic order, of which none was calculated, may be lower.", "r²SCAN can give a metal moments that are too large, or that the real one lacks, and can choose the wrong order."], "caution": "The crystal's structure or ground state is in some doubt; see the notes after the results.", "structure": {"cell": {"a": 3.997, "c": 6.725}, "sites": [["Ni", "2a", 0, 0, 0], ["Pd", "4d", 0, 0.5, 0.25], ["Zn", "2b", 0, 0, 0.5]], "relaxed_in": "r²SCAN", "starting_structure": "a calculated one from the Alexandria database"}, "values": {"filled_shells": {"Ni 3d": {"electrons_per_atom": 8.8, "centre_eV": -1.82, "lower_mark_eV": -3.9, "upper_mark_eV": -0.6}, "Pd 4d": {"electrons_per_atom": 9.5, "centre_eV": -3.12, "lower_mark_eV": -5.1, "upper_mark_eV": -1.3}, "Zn 3d": {"electrons_per_atom": 10.0, "centre_eV": -7.19, "lower_mark_eV": -7.3, "upper_mark_eV": -6.3}}, "states_at_the_fermi_level_per_eV_per_atom": 0.94, "mean_states_per_eV_per_atom_in_ranges_from_the_fermi_level": {"−1.5 to 0 eV": 1.23, "−0.3 to 0 eV": 0.62, "0 to 0.3 eV": 0.82, "0 to 1.5 eV": 0.4}, "shares_at_the_fermi_level_percent": {"Ni 3d": 58, "Pd 4d": 28, "the rest": 13}, "states_at_the_fermi_level_per_eV_per_atom_of_its_element": {"Ni 3d": 2.19, "Pd 4d": 0.52, "Zn 3d": 0.012}}, "ground_state": {"method": "r²SCAN", "program": "our DFT code", "energy_above_hull_meV_per_atom": 77, "magnetic_order": "ferromagnetic", "kind_of_order_is_decided_in_this_method": false}, "notes_on_the_results": {"notes": ["Within 1.5 eV of the Fermi level the density of states, per eV and atom and averaged over about 0.1 eV, is highest (2.35) at the lower end of that range. Within 1.5 eV of the Fermi level it is lowest (0.24) at +0.90 eV.", "The remaining notes are on the crystal's structure and ground state.", "The magnetic order is undecided, since the lowest states are too close to rank with confidence."]}, "run_times": {"this_property": ["Our DFT code, r²SCAN single point with density of states (4 atoms, 11×11×11 k-mesh, 20×20×20 k-mesh for the density of states, spin-polarised): 24 s on 16 vCPUs (Intel Xeon)."]}}